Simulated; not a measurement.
{"formula": "Be2Si2AsP3", "space_group": "C2", "property": "electric field gradients and quadrupole couplings", "method": {"name": "r²SCAN", "program": "dft", "known_error": "In our tests on 74 crystals, 83 quadrupole couplings of various elements lay typically 10% from the measured ones, and within 25% four times in five, though small ones can be far off."}, "notes": ["The gradients are for atoms at rest. Vzz is the tensor's principal value of largest size. A coupling is the size of eQVzz/h, for the isotope's tabulated quadrupole moment Q (Stone, IAEA, INDC(NDS)-0833, 2021). A site's number counts its element's sites in the structure's order.", "The remaining notes are on the crystal's structure and ground state.", "The gap in r²SCAN is typically 20 to 30% too narrow, by our tests."], "caution": "Some of these results are doubtful; see the notes after them.", "structure": {"cell": {"a": 11.519, "b": 5.168, "c": 5.173, "beta": 116.53}, "sites": [["Be", "4c", 0.128, 0, 0.8702], ["Si", "4c", 0.1268, 0.4868, 0.3824], ["As", "2a", 0, 0.761, 0], ["P", "2b", 0, 0.2283, 0.5], ["P", "4c", 0.25, 0.2424, 0.2379]], "relaxed_in": "r²SCAN", "starting_structure": "a calculated one from the Open Quantum Materials Database"}, "values": {"sites": {"Be": {"Vzz_1e21_V_per_m2": 0.073, "asymmetry": 0.23, "isotope": "9Be", "quadrupole_coupling_size_MHz": 0.093, "highest_NQR_line_MHz": 0.047}, "Si": {"Vzz_1e21_V_per_m2": 0.2, "asymmetry": 0.63}, "As": {"Vzz_1e21_V_per_m2": -16.7, "asymmetry": 0.71, "Vzz_axis": "at 33° to its shortest bond (to Be)", "isotope": "75As", "quadrupole_coupling_size_MHz": 126, "highest_NQR_line_MHz": 67.9}, "P1": {"Vzz_1e21_V_per_m2": -6.55, "asymmetry": 0.83}, "P2": {"Vzz_1e21_V_per_m2": -6.72, "asymmetry": 0.78}}}, "ground_state": {"method": "r²SCAN", "program": "dft", "energy_above_hull_meV_per_atom": 4, "magnetic_order": "none"}, "notes_on_the_results": {"notes": ["By Löwdin's projections, As's p orbital along the axis of Vzz holds 1.34 electrons, and the two across it 1.11 each on average. These counts move charge from anions to cations, so they compare only between sites with like neighbours, and to about 0.03 electron. They can explain a change of tens of percent in a gradient, but no smaller one.", "Where the asymmetry is near 1, Vzz's sign and axis say little."]}, "run_times": {"this_property": ["r²SCAN single point with electric field gradients (8 atoms, 245 k-points): 14 s on 4 vCPUs (AMD EPYC).", "r²SCAN single point (8 atoms, 245 k-points): 7 s on 4 vCPUs (AMD EPYC).", "Together these used 84 vCPU-seconds."]}}